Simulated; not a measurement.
{"formula": "C10H13ClN2O4", "space_group": "P2_1", "property": "relaxed structure and formation energy", "method": {"name": "r²SCAN+rVV10", "program": "dft", "known_error": "On molecular and organic crystals with hydrogen in our tests, none with a Hubbard U, it put 14 formation energies 0.1 eV per atom below their measured enthalpies, and made volumes 5% too small, on average. Its competing phases and elements may have used any of our builds. Put on one zero, their energies agreed within 0.13 meV per atom in nine of ten, but about one magnetic run in fifty ended in another state."}, "notes": ["The hull is built from a list of measured and predicted phases of these elements, in the same method. Most of those were relaxed by a learned potential and then loosely by DFT, which in a few left the potential's cell as it was.", "The formation energy leaves out zero-point energy, which matters with so much hydrogen, and in our tests those of compounds rich in N–H bonds lay 0.06 to 0.19 eV per atom below their measured enthalpies.", "The cohesive energy is relative to free atoms, and not to free molecules.", "An organic compound can lie far above the hull and still keep, since its bonds change only over high barriers.", "The groups are judged by their atoms' distances, and leave out bonds to metals.", "A label such as C1 counts that element's sites, in the structure's order.", "The formation energy is relative to graphite, H₂ molecules, O₂ molecules, N₂ molecules and Cl₂ molecules.", "Our list of phases has no other structure of this formula, so none was compared.", "In a crystal of molecules, the gap in r²SCAN+rVV10 was typically 35 to 45% narrower than by G₀W₀ in our tests."], "structure": {"cell": {"a": 4.719, "b": 8.148, "c": 15.039, "beta": 97.14}, "sites": [["C", "2a", 0.0117, 0, 0.2859], ["C", "2a", 0.0082, 0.5933, 0.5627], ["C", "2a", 0.0663, 0.5951, 0.875], ["C", "2a", 0.1051, 0.1047, 0.357], ["C", "2a", 0.103, 0.7748, 0.8531], ["C", "2a", 0.1366, 0.0113, 0.1993], ["C", "2a", 0.1997, 0.3837, 0.7041], ["C", "2a", 0.2179, 0.4766, 0.5547], ["C", "2a", 0.3172, 0.3711, 0.6245], ["C", "2a", 0.3411, 0.9594, 0.7684], ["H", "2a", 0.0613, 0.1716, 0.4938], ["H", "2a", 0.147, 0.9701, 0.0308], ["H", "2a", 0.1086, 0.6038, 0.0129], ["H", "2a", 0.1798, 0.8881, 0.1754], ["H", "2a", 0.1409, 1.0007, 0.7311], ["H", "2a", 0.2087, 0.1709, 0.0321], ["H", "2a", 0.2706, 0.1943, 0.3497], ["H", "2a", 0.2731, 0.3035, 0.7599], ["H", "2a", 0.2716, 0.5318, 0.8834], ["H", "2a", 0.3385, 0.0784, 0.2087], ["H", "2a", 0.4051, 0.0396, 0.8253], ["H", "2a", 0.4811, 0.2816, 0.6157], ["H", "2a", 0.5071, 0.9516, 0.7246], ["O", "2a", 0.047, 0.3831, 0.1235], ["O", "2a", 0.2327, 0.5505, 0.4072], ["O", "2a", 0.3057, 0.7938, 0.8004], ["O", "2a", 0.4698, 0.8653, 0.5352], ["N", "2a", 0.0528, 0.0831, 0.0388], ["N", "2a", 0.335, 0.4635, 0.4701], ["Cl", "2a", 0.4807, 0.7764, 0.0479]], "relaxed_in": "r²SCAN+rVV10", "before_relaxation": {"source": "a measured one from the Crystallography Open Database", "space_group": "P2_1", "cell": {"a": 4.825, "b": 8.426, "c": 15.111, "beta": 95.64}, "sites": [["C", "2a", 0.0033, 0, 0.2823], ["C", "2a", 0.0198, 0.5876, 0.5674], ["C", "2a", 0.0762, 0.5945, 0.8769], ["C", "2a", 0.0893, 0.0991, 0.3515], ["C", "2a", 0.1109, 0.7674, 0.8553], ["C", "2a", 0.122, 0.0122, 0.1942], ["C", "2a", 0.1962, 0.3861, 0.7046], ["C", "2a", 0.2171, 0.4736, 0.5577], ["C", "2a", 0.3081, 0.3739, 0.6245], ["C", "2a", 0.3487, 0.9497, 0.7717], ["H", "2a", 0.0391, 0.1554, 0.4793], ["H", "2a", 0.0553, 0.9808, 0.0213], ["H", "2a", 0.0788, 0.6299, 0.0058], ["H", "2a", 0.1631, 0.9064, 0.1738], ["H", "2a", 0.1794, 0.9881, 0.7402], ["H", "2a", 0.2027, 0.1298, 0.0383], ["H", "2a", 0.2239, 0.1755, 0.3439], ["H", "2a", 0.2551, 0.317, 0.7506], ["H", "2a", 0.2584, 0.5422, 0.8803], ["H", "2a", 0.2956, 0.0709, 0.202], ["H", "2a", 0.3984, 0.0162, 0.8224], ["H", "2a", 0.444, 0.2984, 0.6165], ["H", "2a", 0.4951, 0.9519, 0.7331], ["O", "2a", 0.0316, 0.3704, 0.1187], ["O", "2a", 0.2365, 0.5475, 0.411], ["O", "2a", 0.3079, 0.7869, 0.8013], ["O", "2a", 0.4834, 0.8642, 0.5366], ["N", "2a", 0.0371, 0.0825, 0.0354], ["N", "2a", 0.333, 0.4618, 0.4712], ["Cl", "2a", 0.4855, 0.7733, 0.0487]]}}, "values": {"formation_energy_eV_per_atom": -0.298, "energy_above_hull_meV_per_atom": 299, "cohesive_energy_eV_per_atom": 4.62, "band_gap_eV": 2.65, "gap_is_direct": true, "least_direct_gap_eV": 2.65, "density_g_per_cm3": 1.51, "volume_Å3_per_atom": 9.56, "magnetic_order": "none", "covalent_groups_of_non_metals_per_formula_unit": {"C10H13N2O4": 1}, "dimensions_of_bonding": 0, "is_polar": true, "nearest_neighbours_Å": {"H–N": 1.03, "C–H": 1.08, "C–O": 1.21, "O–N": 1.23, "C–C": 1.38, "H–Cl": 2.18}, "neighbours": {"C1": "3 C (2 at 1.40 and 1 at 1.50 Å)", "C2, C4, C7 and C9": "1 H at 1.08 to 1.09 Å and 2 C at 1.38 to 1.40 Å (C–C–C 118 to 121°)", "C3": "1 H at 1.09 Å, 1 N at 1.48 Å and 2 C at 1.52 and 1.54 Å", "C5": "2 O at 1.21 and 1.33 Å (125° apart) and 1 C at 1.52 Å", "C6": "2 H at 1.09 Å (108° apart) and 2 C at 1.50 and 1.54 Å (C–C–C 112°)", "C8": "2 C at 1.39 Å and 1 N at 1.45 Å", "C10": "3 H at 1.09 Å and 1 O at 1.45 Å", "H1, H4, H5, H7, H8, H9, H10, H11, H12 and H13": "1 C at 1.08 to 1.09 Å", "H2 and H6": "1 N at 1.04 Å, facing 1 Cl at 2.18 to 2.22 Å (N–H···Cl 149 to 158°)", "H3": "1 N at 1.03 Å, facing 1 Cl at 2.26 Å (N–H···Cl 139°)", "O1": "1 C at 1.21 Å", "O2 and O4": "1 N at 1.23 Å", "O3": "2 C at 1.33 and 1.45 Å (115° apart)", "N1": "3 H (1 at 1.03 and 2 at 1.04 Å) and 1 C at 1.48 Å", "N2": "2 O at 1.23 Å (123° apart) and 1 C at 1.45 Å", "Cl": "3 H (1 at 2.18, 1 at 2.22 and 1 at 2.26 Å)"}, "lowest_mixture_of_other_formulas": [{"formula": "C", "share_of_atoms": 0.317}, {"formula": "(NH4)2CO3·H2O", "space_group": "Pnma", "share_of_atoms": 0.283, "formation_energy_eV_per_atom": -0.855, "structure_is_from": "OQMD"}, {"formula": "H2O", "space_group": "R-3", "share_of_atoms": 0.2, "formation_energy_eV_per_atom": -1.067, "structure_is_from": "the Materials Project"}, {"formula": "NH4Cl", "space_group": "P-43m", "share_of_atoms": 0.2, "formation_energy_eV_per_atom": -0.706, "structure_is_from": "the Materials Project"}], "energy_above_that_mixture_meV_per_atom": 299}, "measured": ["Measured at 298 K: a = 4.825 Å, b = 8.426 Å, c = 15.111 Å and β = 95.64° (Wen, Acta Crystallographica E, 2008; COD 2218976). The relaxed volume is 6.2% smaller. In the measured cell, the relaxed fractional coordinates put every atom but H within 0.13 Å of its measured place, and every H within 0.47 Å. A measured place of H is often rough, above all where it was found with X-rays, which hardly see H and put it too near the atom that it is bonded to. One C atom's 2 nearest C in the measured crystal lie at a mean of 1.36 Å, and in the relaxed one the same atoms lie at a mean of 1.39 Å. Either the calculation or the measurement may be at fault, since published coordinates are often much less sure than the cell."], "notes_on_the_results": {"notes": ["DFT reaches this structure both by itself and after a learned potential has taken the relaxation's first steps. No distortion of lower symmetry was looked for, except any that an order of spins or orbitals brings, so the crystal may be unstable against one.", "Its volume ends 6% smaller than in the measured structure from which it began. The calculation leaves out thermal and zero-point expansion.", "The strongest bonds, judged by their lengths, form separate C₁₀H₁₃O₄N₂ groups and single Cl atoms, and the shortest contact between those is H–Cl at 2.18 Å. Between atoms other than H it is O–N at 2.92 Å.", "No moments survive from a start with parallel spins.", "The band gap is direct, at Γ. The valence bands are as high at the zone-boundary point k = (0, 0, 0.5), to within 0.01 eV. Here k is in the reciprocal axes of the conventional cell."]}, "run_times": {"relaxation_and_ground_state": ["The learned potential PET-MAD, first guess at the structure, which DFT may not use (60 atoms): 46 s on 4 vCPUs (AMD EPYC).", "r²SCAN+rVV10 single point, 2 runs (60 atoms, 16 k-points, spin-polarised): 11 to 18 s each on 16 vCPUs (AMD EPYC).", "r²SCAN+rVV10 relaxation, 3 runs (60 atoms): from 25 s (12 k-points, 13 steps) to 36 s (16 k-points, 13 steps) on 16 vCPUs (AMD EPYC), summing to 93 s.", "r²SCAN+rVV10 single point with band energies, 2 runs (60 atoms, 16 k-points): 12 s (bands at 10 k-points) and 24 s (bands at 52 k-points) on 16 vCPUs (AMD EPYC).", "Together these used 45 vCPU-minutes."]}}